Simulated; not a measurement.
{"formula": "BiInTeS2", "space_group": "P2_1/m", "property": "point defect", "of": {"defect": "N on S's site", "site": ["S", "2e", 0.9453, 0.25, 0.1215]}, "method": {"name": "r²SCAN+rVV10 supercell at one k-point, searched from several starting structures in PBEsol, corrected for its size, and set against HSE06's band edges", "program": "VASP 6.6.1, with our DFT code for the band edges and the permittivity, and pydefect 0.10.1 for the correction", "known_error": "Twenty-four acceptors' levels were 0.26 eV from measured ones on average, and mostly too deep, and localised holes were up to 0.8 eV too deep; formation energies were 0.5 eV off for Schottky and Frenkel pairs, nearly all in halides, and a like calculation of neutral oxygen vacancies was 0.8 eV off."}, "notes": ["The remaining notes are on the crystal's structure and ground state.", "With spin–orbit coupling a gap in r²SCAN+rVV10 is usually too narrow, so it needn't be nearer the real one than the gap without."], "caution": "Some of these results are doubtful; see the notes after them.", "values": {"host_band_gap_eV": 1.61, "stable_charges": [1, 0, -1], "transition_levels": [{"charges": "+1/0", "above_valence_band_eV": 0.12, "below_conduction_band_eV": 1.49}, {"charges": "0/-1", "above_valence_band_eV": 0.14, "below_conduction_band_eV": 1.47}], "formation_energy_with_fermi_level_at_valence_band_top_eV": {"+1": 2.53, "0": 2.65, "-1": 2.79}, "formation_energy_with_fermi_level_in_mid_gap_eV": 1.99, "growth_for_these_energies": {"favours_the_defect": "most", "chemical_potentials_from_elements_at_0_K_eV": {"N": -1.03, "S": -0.78}, "in_equilibrium_with": ["the phases into which the crystal would decompose, in its place", "N₂ gas at 1000 K and 1 bar", "solid Bi₂Te₂S from the Materials Project", "solid Bi₄Te₃ from the Materials Project", "solid Bi₂Te₃ from the Materials Project"]}, "unpaired_electrons": {"+1": 0, "0": 1, "-1": 0}}, "structure": {"cell": {"a": 6.748, "b": 5.321, "c": 7.947, "beta": 96.66}, "sites": [["Bi", "2e", 0.2416, 0.25, 0.4084], ["In", "2e", 0.1172, 0.25, 0.8619], ["Te", "2e", 0.4946, 0.25, 0.7628], ["S", "2e", 0.9015, 0.25, 0.5711], ["S", "2e", 0.9453, 0.25, 0.1215]], "relaxed_in": "r²SCAN+rVV10", "starting_structure": "a calculated one from the Alexandria database"}, "ground_state": {"method": "r²SCAN+rVV10", "program": "our DFT code", "energy_above_hull_meV_per_atom": 110, "magnetic_order": "none"}, "notes_on_the_results": {"notes": ["Charges from +1 to −1 were calculated, in a supercell of 50 atoms whose images lie 11.0 Å apart. There, at one mean-value k-point, away from Γ, VASP relaxed ten defect structures with PBEsol, and then, with r²SCAN+rVV10, the best at each charge that the defect held. A relaxation stops, often at its first step in the second functional, once it is predicted to gain under 4 meV more in the first or 8 meV in the second, and that gain is counted. One that runs out of steps may have up to 50 meV left. The size correction (after Kumagai and Oba) uses a static permittivity of 20 to 109 by axis. Of two sites it is on the one that is lowest at a charge of −1, by 0.13 eV in PBEsol. Its other charges were started only there, and on another site its levels may differ.", "Aligned by the mean electrostatic potential, HSE06's valence-band top lies 0.21 eV below r²SCAN+rVV10's, and its conduction-band bottom 0.12 eV above r²SCAN+rVV10's, whose gap is 1.28 eV with the supercell's settings. These values leave out spin–orbit coupling, which narrows the ground state's gap by 0.12 eV. Unless it is said below, a deep level stays put while those edges move, so its depth changes by that edge's shift.", "At the level (0/−1) the hole is localised on and around one Te (one with 3 Bi and 1 In neighbours). Its energy is taken from the orbital that it empties, in the distorted cell with that orbital filled, since r²SCAN would spread it out, and moves with the valence-band top from r²SCAN to HSE06. In our tests holes that spread this far over their neighbours came out 0.2 to 0.3 eV too deep in a cell of the usual size. So this acceptor may really be shallow.", "At a charge of −1, it has 3 In at 2.17 Å and 1 Bi at 2.35 Å, where S had 3 In at 2.48 to 2.70 Å and 1 Bi at 2.85 Å, and lies 0.5 Å off the site, and 2 In atoms have moved 0.7 Å towards the defect's site. At a charge of +1, it has 1 Te at 2.11 Å and 3 In at 2.23 to 2.31 Å, where S had 3 In at 2.48 to 2.70 Å and 1 Bi at 2.85 Å (of which 1 Bi is now 4.15 Å away), and lies 1.1 Å off the site. At a charge of 0 the defect has the localised hole. 28% of its orbital is on one Te, with 26% on one S and 10% on one In nearby. The Te's bond to In, of 2.76 Å, lengthens by 0.04 Å, and its 3 bonds to Bi, of 3.15 to 3.52 Å, change by between −0.14 and +0.48 Å. The Te moves 0.42 Å relative to those neighbours.", "These energies put the crystal 110 meV per atom above its competing phases of other formulas, so it is taken as level with them, which narrows the chemical potentials' range or fixes them.", "These further numbers aren't settled. The distortion that traps the hole costs 0.75 eV, so that its light would peak at 0.71 eV.", "N₂ is taken as no richer than at 1000 K and 1 bar, and all else is at 0 K. No growth is in equilibrium with so unstable a crystal. Its own atoms' chemical potentials are on average 0.11 eV higher than those that are used, and one element's may be many times that, which would shift the formation energies, but not the levels.", "The charge 0 is stable by only 0.01 eV, which is within this method's error, so it may not be stable at all. Only the nearest neighbours are listed, so longer bonds may be left out.", "The remaining notes are on the crystal's structure and ground state.", "Spin–orbit coupling narrows the gap in r²SCAN+rVV10 little, if at all. In our tests on such compounds of Pb, Bi or Po, that gap was typically 20 to 30% narrower than HSE06's, which may itself be too wide."]}, "run_times": {"this_property": ["Our DFT code, r²SCAN single point, 2 runs (10 atoms): 6 s (36 k-points) and 17 s (150 k-points) on 4 vCPUs (AMD EPYC).", "Our DFT code, r²SCAN single point with band energies (10 atoms, 36 k-points, bands at 97 k-points): 9 s on 16 vCPUs (AMD EPYC).", "Our DFT code, r²SCAN single point with band energies, 4 runs (10 atoms): from 9 s (36 k-points, bands at 10 k-points) to 22 s (36 k-points, bands at 67 k-points) on 4 vCPUs, summing to 55 s.", "Our DFT code, HSE06 single point with band energies (10 atoms, 75 k-points, bands at 9 k-points): 6.4 min on 16 vCPUs (AMD EPYC).", "Our DFT code, r²SCAN DFPT Γ-point phonons, permittivity and Born charges with their ground state (10 atoms, 60 k-points, 280-point k-mesh for the density and further k-points of its own for the field's response): 98 s on 16 vCPUs (AMD EPYC).", "Our DFT code, r²SCAN DFPT Γ-point phonons with their ground state (10 atoms, 210 k-points): 56 s on 16 vCPUs (AMD EPYC).", "pydefect, finite-size charge corrections, 12 runs: 3 to 4 s each on 4 vCPUs (AMD EPYC), summing to 38 s.", "Its runs, timed or not, include those on the perfect crystal, and any on an element, but not those behind its hull of competing phases."]}}